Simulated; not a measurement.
{"formula": "CoFeRhS4", "space_group": "P4_122", "property": "electric field gradients and quadrupole couplings", "method": {"name": "r²SCAN", "program": "dft", "known_error": "In our tests on 74 crystals, none a known magnet or with a U, 83 quadrupole couplings lay typically 10% from the measured ones, but small ones can be far off, and in four salts with nearly degenerate d orbitals Fe's Mössbauer splittings were mostly 1.6 to 3 times too large."}, "notes": ["The gradients are for atoms at rest. Vzz is the tensor's principal value of largest size. A coupling is the size of eQVzz/h, for the isotope's tabulated quadrupole moment Q (Stone, IAEA, INDC(NDS)-0833, 2021). A site's number counts its element's sites in the structure's order.", "The gradients are those of the magnetic state, whose order, uneven filling of the orbitals or slight distortion can give a site a gradient or an asymmetry that the structure's symmetry forbids. Where it makes a site's atoms differ, the largest is given. An NQR line leaves out the hyperfine field of that order, which would split it.", "The remaining notes are on the crystal's structure and ground state.", "r²SCAN can give a metal moments that are too large, or that the real one lacks, and can choose the wrong order."], "caution": "Some of these results are doubtful; see the notes after them.", "values": {"sites": {"Co": {"Vzz_1e21_V_per_m2": -3.22, "asymmetry": 0.93, "Vzz_axis": "at 89° to its shortest bond (to S)", "isotope": "59Co", "quadrupole_coupling_size_MHz": 32.7, "highest_NQR_line_MHz": 6.36}, "Fe": {"Vzz_1e21_V_per_m2": 2.05, "asymmetry": 0.48}, "Rh": {"Vzz_1e21_V_per_m2": -1.7, "asymmetry": 0.48}, "S1": {"Vzz_1e21_V_per_m2": 3.89, "asymmetry": 0.9, "isotope": "33S", "quadrupole_coupling_size_MHz": 6.53, "highest_NQR_line_MHz": 3.68}, "S2": {"Vzz_1e21_V_per_m2": -4.16, "asymmetry": 0.22, "isotope": "33S", "quadrupole_coupling_size_MHz": 6.98, "highest_NQR_line_MHz": 3.52}}}, "structure": {"cell": {"a": 6.972, "c": 9.785}, "sites": [["Co", "4c", 0.2575, 0.2575, 0.375], ["Fe", "4a", 0, 0.242, 0], ["Rh", "4b", 0.5, 0.2454, 0], ["S", "8d", 0.0065, 0.2539, 0.7525], ["S", "8d", 0.2537, 0.4798, -0.0076]], "relaxed_in": "r²SCAN", "starting_structure": "a calculated one from the Open Quantum Materials Database"}, "ground_state": {"method": "r²SCAN", "program": "dft", "energy_above_hull_meV_per_atom": 30, "magnetic_order": "ferrimagnetic"}, "notes_on_the_results": {"notes": ["By Löwdin's projections, Co's d orbitals hold 7.58 electrons, and dxy + dx²−y² − (dxz + dyz)/2 − dz² is −0.12, with z along the axis of Vzz. These counts move charge from anions to cations, so they compare only between sites with like neighbours, and to about 0.03 electron. A positive imbalance makes Vzz more positive, but uneven p orbitals, which aren't counted, often outweigh it.", "At Fe, Rh, S1 and S2, a coarser mesh of k-points may change the gradient by up to a quarter, or by 0.04 × 10²¹ V/m² where it is small.", "Where the asymmetry is near 1, Vzz's sign and axis say little.", "The remaining notes are on the crystal's structure and ground state.", "The ground state's bands, in r²SCAN, touch or overlap only slightly, and that functional can close a real gap."]}, "run_times": {"this_property": ["r²SCAN single point with electric field gradients, 2 runs (28 atoms, spin-polarised): 2.4 min (108 k-points) and 3.5 min (216 k-points) on 16 vCPUs (Intel Xeon).", "r²SCAN single point (28 atoms, 245 k-points, spin-polarised): 2.6 min on 16 vCPUs (Intel Xeon).", "Together these used 2.2 vCPU-hours."]}}